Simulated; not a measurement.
{"title": "The residual resistivity of amorphous W60B15N25", "composition, at.%": {"W": 60.0, "B": 15.0, "N": 25.0}, "series": ["The residual resistivity of amorphous W–B–N with W:B about 4:1", "The residual resistivity of amorphous W–B–N with about 25 at.% N"], "method": "The Kubo–Greenwood formula, summed by our own script on the levels and velocities of plane-wave PAW DFT in VASP 6.6.1, in r²SCAN, PBEsol and LDA, all on structures that PBEsol relaxed at 520 eV on 2×2×2 k-points. Each method has one self-consistent run on each cell, on 8 other inequivalent k-points, at 400 eV, with a Gaussian smearing of 0.1 eV and the PBE PAW datasets B, N and W. The runs have no spin, and no moments were tried. A periodic cell conducts perfectly by itself, so each one's conductivity, as a mean over directions, was summed with an added scattering rate η of 0.1 to 0.5 eV (a Lorentzian's half width), and fitted to 1/(ρ + aη) + cη. The result is the cells' mean ρ, and the extrapolation is our own. The atoms are at rest, so it leaves out phonons, as well as grain boundaries, surfaces, spin–orbit coupling and localisation beyond the cell.", "structures found by": "Three glasses of 140 atoms in a cube were quenched on the learned potential PET-MAD-XS, which has no spin, with every mass set to 40 u. Each random packing was held at 4200 K for 4 ps, cooled to 1260 K at a fixed volume, in 20 ps, and then further at zero pressure. The learned potential PET-MAD relaxed its atoms, and PBEsol then relaxed those and its volume. That is a far faster quench than any real one, and a deposited film may be less dense, differently ordered, partly crystalline or of several phases.", "our tests": "We haven't tested the size of the glass's cell, or the speed of its quench.", "lab check": "This method missed its lab check on glasses. r²SCAN (or PBEsol, for one with moments) was off by a factor of 1.5 on average, where our limit for passing is 1.35, against the measured resistivities of 14 amorphous alloys of transition metals with Si, Al or N. It was too low for 12 of them, and sevenfold too low for the richest in Si. It also put two of Ti with Si in the wrong order, among three pairs that differ only in composition. All were of two elements, only one had N, and none had Cu, Ru, Rh, Ir, B, C, O or two transition metals.", "results": {"r²SCAN": {"the residual resistivity, in µΩ·cm": 186, "the same from each cell alone, µΩ·cm": [195, 170, 194], "the same from η of 0.2 to 0.6 eV, µΩ·cm": 185, "states at the Fermi level, per eV and atom": 0.42}, "PBEsol": {"the residual resistivity, in µΩ·cm": 177, "the same from each cell alone, µΩ·cm": [186, 161, 183], "the same from η of 0.2 to 0.6 eV, µΩ·cm": 176, "states at the Fermi level, per eV and atom": 0.46}, "LDA": {"the residual resistivity, in µΩ·cm": 175, "the same from each cell alone, µΩ·cm": [184, 160, 181], "the same from η of 0.2 to 0.6 eV, µΩ·cm": 174, "states at the Fermi level, per eV and atom": 0.46}}, "the methods' range, as % of their mean": 6, "each element's rough share of the states at the Fermi level within the atoms' spheres, in r²SCAN, %": {"W": 92, "B": 3, "N": 5}, "the relaxed cells, in PBEsol": {"density, g/cm³": 15.7, "shortest and typical distance from an atom of the first element to the nearest of the second, Å": {"B–B": [1.72, 1.87], "B–N": [1.43, 2.94], "B–W": [2.09, 2.22], "N–N": [2.36, 2.63], "N–W": [1.88, 2.01], "W–W": [2.52, 2.67]}}, "the first cell": {"vectors, Å": [[11.959, 0.0, 0.0], [0.0, 11.959, 0.0], [0.0, 0.0, 11.959]], "atoms, Å": [["B", 6.14, 1.42, 4.35], ["B", 9.97, 11.67, 5.34], ["B", 10.6, 4.84, 9.98], ["B", 1.78, 8.66, 3.22], ["B", 2.13, 6.29, 0.12], ["B", 10.11, 2.1, 8.25], ["B", 1.6, 4.7, 2.77], ["B", 9.43, 9.26, 10.98], ["B", 0.04, 11.87, 1.05], ["B", 5.18, 2.67, 3.56], ["B", 1.32, 6.69, 7.98], ["B", 8.64, 8.6, 0.53], ["B", 10.63, 3.09, 9.55], ["B", 8.92, 8.01, 4.82], ["B", 8.62, 10.97, 4.35], ["B", 9.22, 5.94, 8.76], ["B", 11.47, 7.14, 5.22], ["B", 11.74, 1.21, 4.15], ["B", 5.24, 7.26, 1.59], ["B", 1.14, 5.93, 1.56], ["B", 11.06, 10.24, 7.93], ["N", 4.54, 9.69, 11.93], ["N", 1.56, 9.55, 6.4], ["N", 8.06, 5.15, 11.54], ["N", 2.33, 2.96, 4.93], ["N", 4.27, 8.25, 7.16], ["N", 3.27, 10.61, 8.21], ["N", 6.26, 9.09, 8.8], ["N", 6.61, 11.1, 1.43], ["N", 5.34, 1.49, 0.06], ["N", 5.63, 7.26, 10.58], ["N", 9.25, 5.67, 1.93], ["N", 1.82, 1.04, 8.11], ["N", 5.43, 4.37, 11.36], ["N", 5.9, 11.62, 8.57], ["N", 0.68, 11.76, 10.16], ["N", 8.68, 2.1, 1.65], ["N", 6.98, 8.68, 2.89], ["N", 7.38, 0.33, 10.6], ["N", 11.85, 3.64, 6.21], ["N", 6.2, 7.68, 5.43], ["N", 8.36, 9.94, 7.61], ["N", 7.85, 0.56, 6.97], ["N", 4.36, 4.33, 6.42], ["N", 2.16, 3.63, 10.63], ["N", 5.94, 10.79, 5.79], ["N", 6.95, 3.75, 8.85], ["N", 4.44, 9.54, 3.82], ["N", 5.13, 6.79, 2.93], ["N", 6.56, 4.76, 2.02], ["N", 10.54, 4.29, 3.95], ["N", 3.44, 0.89, 10.38], ["N", 1.4, 9.3, 9.99], ["N", 6.14, 6.53, 8.05], ["N", 2.39, 2.09, 1.19], ["N", 4.1, 4.12, 9.15], ["W", 6.53, 3.5, 5.52], ["W", 3.62, 5.02, 10.85], ["W", 7.27, 2.99, 2.96], ["W", 9.61, 8.65, 8.8], ["W", 7.38, 6.71, 2.37], ["W", 3.59, 7.63, 3.99], ["W", 6.33, 9.15, 1.04], ["W", 8.2, 10.93, 0.06], ["W", 8.94, 9.21, 2.85], ["W", 11.42, 8.77, 3.68], ["W", 8.05, 2.47, 7.58], ["W", 5.18, 3.52, 1.17], ["W", 0.97, 10.68, 2.73], ["W", 10.86, 1.83, 6.13], ["W", 9.09, 3.91, 0.8], ["W", 5.35, 4.93, 3.68], ["W", 4.67, 11.55, 4.37], ["W", 2.9, 2.39, 9.24], ["W", 11.92, 5.92, 11.53], ["W", 4.09, 11.63, 11.81], ["W", 9.64, 0.01, 7.6], ["W", 5.91, 0.7, 6.7], ["W", 7.89, 0.34, 2.55], ["W", 11.92, 8.44, 6.92], ["W", 1.97, 7.21, 10.0], ["W", 4.15, 2.36, 5.56], ["W", 6.9, 9.42, 4.76], ["W", 1.22, 8.15, 1.18], ["W", 9.6, 9.63, 6.09], ["W", 7.49, 6.17, 5.03], ["W", 11.29, 6.65, 8.9], ["W", 9.94, 6.3, 3.79], ["W", 0.84, 4.43, 9.27], ["W", 2.6, 10.08, 4.74], ["W", 9.19, 6.73, 10.93], ["W", 11.63, 8.57, 10.79], ["W", 4.47, 7.41, 9.01], ["W", 9.99, 2.41, 3.24], ["W", 0.44, 3.46, 4.23], ["W", 8.32, 1.2, 5.08], ["W", 1.6, 2.72, 6.93], ["W", 10.42, 4.22, 7.66], ["W", 11.24, 3.17, 11.58], ["W", 1.94, 0.93, 4.52], ["W", 3.05, 0.23, 6.77], ["W", 10.04, 0.88, 0.7], ["W", 5.47, 1.1, 9.88], ["W", 6.29, 6.01, 0.01], ["W", 1.37, 10.57, 11.81], ["W", 2.85, 4.99, 4.99], ["W", 7.51, 5.25, 7.57], ["W", 5.0, 6.37, 6.31], ["W", 10.73, 10.02, 0.9], ["W", 7.63, 10.72, 9.34], ["W", 10.42, 7.28, 1.27], ["W", 3.09, 3.01, 2.9], ["W", 11.34, 4.62, 2.05], ["W", 10.46, 11.56, 3.16], ["W", 3.32, 9.74, 9.99], ["W", 3.41, 5.85, 1.95], ["W", 1.5, 1.18, 11.52], ["W", 2.57, 7.68, 6.37], ["W", 1.81, 3.95, 0.62], ["W", 3.94, 7.73, 11.87], ["W", 2.97, 5.13, 7.85], ["W", 5.06, 10.15, 7.47], ["W", 9.04, 3.97, 5.32], ["W", 7.25, 8.48, 10.56], ["W", 2.87, 0.3, 2.08], ["W", 9.69, 6.74, 6.59], ["W", 1.05, 6.61, 3.72], ["W", 0.44, 1.8, 2.03], ["W", 10.69, 11.03, 10.11], ["W", 5.42, 0.88, 2.08], ["W", 0.11, 1.48, 9.09], ["W", 7.3, 8.19, 7.2], ["W", 1.16, 10.84, 8.41], ["W", 9.26, 1.25, 10.15], ["W", 3.54, 9.65, 1.91], ["W", 0.48, 5.56, 6.39], ["W", 8.56, 3.92, 9.98], ["W", 7.37, 1.79, 0.05], ["W", 0.08, 11.09, 5.75], ["W", 5.32, 3.08, 8.04]]}, "notes_on_the_results": {"doubts": ["Up to 2 of a cell's light atoms ended within 1.6 Å of another, and so are bonded to each other."]}, "run_times": ["melting and quenching, on the learned potential PET-MAD-XS, 3 runs (140 atoms): 927 to 1,196 s each on 4 vCPUs (Intel Xeon).", "relaxations with the learned potential PET-MAD, and not DFT, 3 runs (140 atoms): 28 to 48 s each on 4 vCPUs (AMD EPYC).", "PBEsol relaxation, in VASP, 7 runs (140 atoms): 237 to 1,820 s each on 32 vCPUs (AMD EPYC, Intel Xeon).", "r²SCAN single point with optical matrix elements, in VASP, 3 runs (140 atoms): 835 to 1,103 s each on 32 vCPUs (AMD EPYC, Intel Xeon).", "PBEsol single point with optical matrix elements, in VASP, 3 runs (140 atoms): 586 to 793 s each on 32 vCPUs (AMD EPYC).", "LDA single point with optical matrix elements, in VASP, 3 runs (140 atoms): 437 to 776 s each on 32 vCPUs (AMD EPYC)."]}